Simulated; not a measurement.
{"property": "adsorption energy", "adsorbate": "HfBr4", "adsorbate_name": "hafnium tetrabromide", "adsorbate_formula": "Br4Hf", "surface": "bare Ru(0001)", "series": ["Adsorption of compounds of Hf on bare Ru(0001), changing the ligands", "Adsorption of the compounds MBr4 on bare Ru(0001), changing the central atom M", "Adsorption of HfBr4 on the close-packed faces of bare metals, changing the metal", "Adsorption of HfBr4 on the metals, nitrides and oxides that meet in selective deposition, changing the surface", "Adsorption of HfBr4 on Ru(0001), changing how the surface is ended"], "definition": "The energy of the slab with one adsorbate, less those of the relaxed clean slab and the free adsorbate, so that a negative one means binding. It has no zero-point, thermal or spin–orbit term.", "method": "Plane-wave PAW DFT, with a dipole correction and Gaussian smearing of 0.2 eV, extrapolated to none. r²SCAN+rVV10 relaxed the slabs at a cutoff of 570 eV with a shifted 2×2 mesh, and their energies are single points with a shifted 3×3 mesh. rev-vdW-DF2 and vdW-DF2 each relaxed the lowest structure and its references again, with no search of its own (so a looser form may be lower in it) and with the slab scaled to its own lattice, at 510 eV (570 for vdW-DF2). The free adsorbate is in a box, at Γ with 0.01 eV of smearing. The DFT code's cutoffs are the middle of a smooth edge, and its single points have its search for lower electronic states. The slab's runs have no spin.", "slab": "The slab was cut from the bulk crystal, with 4 atomic layers. The lowest 2 are held at the bulk's places. Its cell has 64 Ru, and one adsorbate on one side, which is 0.99 per nm².", "search": "The learned potential PET-MAD with D3 and another learned potential proposed poses from 208 starts and 48 further moves. DFT took a few steps in 10 trials, and went on to relax 5. The search was for the whole molecule, and didn't look for its reactions, whose products may lie much lower. Starts were put in contact, so a barrier may lie between the gas and a structure here.", "known_errors": "Against 16 measured energies of NH₃ and small organic molecules on Cu, Ag, Au and Pt, r²SCAN+rVV10 failed our check. It missed them by 0.22 eV on average (31% of their mean), always binding too strongly, and changes between like cases by 0.22 eV (42%). The other methods' errors in the energies were 11% in rev-vdW-DF2, 34% in vdW-DF2 and 55% in RPBE (4 cases). None of those adsorbates had Br or Hf. Against the RPA on its own structures, on Cu, Ru, Mo and TiN, r²SCAN+rVV10 bound molecules more strongly by 0.42 eV on average (44%, in 38 cases), and atoms and radicals by 0.45 eV (12%, in 17). rev-vdW-DF2 did so by 21% and 13%. In 70 random cases, two searches that were at least as thorough as this one differed by over 0.05 eV in five (by up to 1.2 eV, or about 50%), and in a sixth only one of them found a minimum with the molecule whole. So a lower structure is missed in a few per cent or more. In 25 cases, 1.3 to 2 times the area moved the energy by 0.02 eV on average (1%), and 0.19 at most. On ten metallic faces two more held layers moved CO's and O's energies by 0.06 eV on average (2%), and by 0.13 at most.", "adsorption_energy_eV": {"r²SCAN+rVV10": -3.73, "rev-vdW-DF2": -3.24, "vdW-DF2": -1.64}, "agreement": "The 3 functionals agree on the sign. They span 2.09 eV, or 56% of r²SCAN+rVV10's value.", "log10_of_the_desorption_rate_per_s": {"about": "Only an estimate, which takes the binding energy for the barrier. Its prefactor of 1e16 per second is assumed, and could be off by two or three powers of ten. Each 0.1 eV of error in the energy is about another, and r²SCAN+rVV10 mostly binds too strongly, so the true rate is probably higher, and may lie outside the range. A reaction may come first.", "150 °C": {"r²SCAN+rVV10": -28, "range_over_the_functionals": [-28, -4]}, "300 °C": {"r²SCAN+rVV10": -17, "range_over_the_functionals": [-17, 2]}}, "in_r²SCAN+rVV10": {"geometry": {"about": "A bond here is a distance within 0.4 Å of the sum of two covalent radii, or 0.3 Å with H.", "binding": "Its Hf is bonded to 4 Ru of the surface; 2 of its Br are each bonded to 3 Ru of the surface; 2 of its Br are each bonded to 1 Ru of the surface.", "bonds_to_the_surface": {"adsorbate Hf (which had bonds to 4 Br) to surface Ru": {"ang": [2.53, 2.54, 3.14, 3.16], "bond_index_ICOBI": [0.82, 0.8, 0.19, 0.18]}, "adsorbate Br (which had bonds to 1 Hf) to surface Ru": {"ang": [2.66, 2.67, 2.67, 2.69, 2.69, 2.71, 2.79, 2.79], "bond_index_ICOBI": [0.2, 0.25, 0.19, 0.24, 0.2, 0.19, 0.17, 0.17]}}, "height_of_its_lowest_Hf_over_the_outermost_Ru_ang": 2.13, "its_most_changed_bonds_free_and_adsorbed_ang": {"Br–Hf": [[2.446, 2.829], [2.446, 2.82], [2.446, 2.614], [2.446, 2.613]]}, "largest_move_in_the_slab_but_for_H_ang": {"Ru": 0.09}, "shortest_distance_to_its_periodic_images_ang": 5.49}, "parts_of_the_energy_eV": {"straining_the_slab": 0.28, "straining_the_adsorbate": 3.41, "between_its_periodic_images_without_the_slab": -0.01, "joining_the_two_in_those_shapes": -7.41}, "rVV10's_term_within_the_whole_eV": -1.07, "bader_charges_e": {"net_on_the_adsorbate's_atoms": -0.28, "at_its_closest_bonds_before_and_after": {"adsorbate Hf (which had bonds to 4 Br)": [2.22, 1.8], "adsorbate Br (which had bonds to 1 Hf)": [-0.56, -0.47], "surface Ru": [-0.06, -0.19]}}, "dipole_of_the_free_adsorbate_debye": 0.0, "work_function_clean_and_covered_eV": [5.15, 4.36], "d_band_centre_of_the_clean_site_from_the_fermi_level_eV": {"Ru": -1.59}, "vibrations": {"about": "Harmonic and unscaled. The slab is fixed but for atoms bonded to the adsorbate (unless 6.5 or more times as heavy as their partner), so some modes are partly the slab's. The zero-point change is with all of it fixed. The adsorbed list has only modes with over 12% of their kinetic energy on the adsorbate, so it may lack the Hf–Ru stretching against the surface, in which mostly the slab's lighter atom moves. Modes against the surface are rough, and those under 100 cm⁻¹ aren't listed.", "free_per_cm": [277, 275, 275, 234], "adsorbed_per_cm": [235, 208, 206, 192, 158, 137, 130, 126, 113, 104], "change_of_zero_point_energy_on_adsorption_eV": 0.01}, "other_relaxed_structures": [{"binding": "Its Hf is bonded to 1 Ru of the surface; 2 of its Br are each bonded to 1 Ru of the surface; 1 of its Br is bonded to 2 Ru of the surface; 1 of its Br is bonded to 3 Ru of the surface.", "closest_bonds": ["adsorbate Hf (which had bonds to 4 Br) to surface Ru, 2.39 Å", "adsorbate Br (which had bonds to 1 Hf) to surface Ru, 2.67 Å"], "energy_from_the_same_zero_eV": -3.72}, {"binding": "Its Hf is bonded to 3 Ru of the surface; 2 of its Br are each bonded to 1 Ru of the surface; 2 of its Br are each bonded to 2 Ru of the surface.", "closest_bonds": ["adsorbate Hf (which had bonds to 4 Br) to surface Ru, 2.44 Å", "adsorbate Hf (which had bonds to 4 Br) to surface Ru, 3.02 Å"], "energy_from_the_same_zero_eV": -3.71}, {"binding": "Its Hf is bonded to 4 Ru of the surface; 1 of its Br is bonded to 2 Ru of the surface; 1 of its Br is bonded to 3 Ru of the surface; 1 of its Br is bonded to 1 Ru of the surface.", "closest_bonds": ["adsorbate Hf (which had bonds to 4 Br) to surface Ru, 2.52 Å", "adsorbate Hf (which had bonds to 4 Br) to surface Ru, 2.79 Å"], "energy_from_the_same_zero_eV": -3.67}], "structure": {"about": "In Å, from the slab's nearest atom, with z along the outward normal.", "cell_ang": [[10.788, 0.0, 0.0], [-5.394, 9.343, 0.0], [0.0, 0.0, 27.0]], "adsorbate": ["Hf 0.68 -1.26 2.09", "Br 2.65 -3.28 2.20", "Br 2.68 0.31 2.70", "Br -1.28 0.77 2.21", "Br -1.29 -2.87 2.67"], "nearest_atoms_of_the_slab": ["Ru 0.00 0.00 0.00", "Ru 1.42 -2.45 -0.01", "Ru -1.36 -2.46 0.03", "Ru 2.74 -0.03 0.04", "Ru 2.71 -4.76 -0.05", "Ru -1.32 2.27 -0.04", "Ru -2.70 -0.06 -0.03", "Ru 4.10 -2.42 -0.03", "Ru 0.00 -4.78 -0.05", "Ru -2.69 -4.77 -0.06", "Ru 1.37 2.30 -0.06", "Ru 4.08 2.28 -0.05", "Ru 5.45 -4.73 -0.06", "Ru -4.05 2.26 -0.06", "Ru -4.04 -2.41 -0.05"]}}, "as_the_other_functionals_relaxed_it": {"rev-vdW-DF2": {"lattice_longer_by_percent": 0.5, "binding": "Its Hf is bonded to 4 Ru of the surface; 2 of its Br are each bonded to 1 Ru of the surface; 2 of its Br are each bonded to 3 Ru of the surface.", "bond_from_its_Hf_to_Ru_ang": 2.55}, "vdW-DF2": {"lattice_longer_by_percent": 3.6, "binding": "Its Hf is bonded to 4 Ru of the surface; 2 of its Br are each bonded to 1 Ru of the surface; 2 of its Br are each bonded to 2 Ru of the surface.", "bond_from_its_Hf_to_Ru_ang": 2.65}}, "orbital_levels_from_the_vacuum_eV": {"about": "An empty level within 1.2 eV of the vacuum is left out.", "r²SCAN+rVV10": {"free_adsorbate": {"highest_filled": -7.93, "lowest_empty": -2.91}}}, "runs_below": "They are those on the slab with its adsorbate, and any that ran out of memory. The references' had like inputs, and are left out with their warnings. The first steps were stopped after six on purpose, which the DFT code can call a failure.", "run_times": ["relaxations with a learned potential, and not DFT (69 atoms): 19 s on one shared H100.", "search for poses with the learned potential PET-MAD-S 1.6.0 and D3 (69 atoms): 1,040 s on 16 vCPUs (AMD EPYC).", "r²SCAN+rVV10 first steps from several poses in the DFT code, 3 runs (69 atoms): 400 to 760 s each on 8 vCPUs (AMD EPYC).", "r²SCAN+rVV10 relaxation, 2 runs (69 atoms): 202 to 302 s each on 8 vCPUs (AMD EPYC).", "r²SCAN+rVV10 forces at displaced structures, for vibrations, in the DFT code (69 atoms): 5,680 s on 8 vCPUs (AMD EPYC).", "run in the DFT code that needed more memory: 684 s on 8 vCPUs (AMD EPYC).", "r²SCAN+rVV10 single point (69 atoms): 477 s on 16 vCPUs (AMD EPYC).", "r²SCAN+rVV10 single point, 3 runs (69 atoms): 407 to 552 s each on 8 vCPUs (AMD EPYC).", "rev-vdW-DF2 relaxation (69 atoms): 141 s on 8 vCPUs (AMD EPYC).", "rev-vdW-DF2 single point (69 atoms): 111 s on 8 vCPUs (AMD EPYC).", "vdW-DF2 relaxation (69 atoms): 313 s on 8 vCPUs (AMD EPYC).", "vdW-DF2 single point (69 atoms): 122 s on 8 vCPUs (AMD EPYC)."]}